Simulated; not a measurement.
{"formula": "Ba2MgPt4In3", "space_group": "P-4m2", "property": "relaxed structure and formation energy", "method": {"name": "r²SCAN", "program": "our DFT code", "known_error": "On alloys and other crystals with few anions or none in our tests, it missed measured formation enthalpies by 0.05 eV per atom and volumes by 1.5% on average. Its competing phases and elements may have used any of our builds. Put on one zero, their energies agreed within 0.13 meV per atom in nine of ten, but about one magnetic run in fifty ended in another state."}, "notes": ["A learned potential took the relaxation's first steps, and DFT finished it. No distortion of lower symmetry was looked for, except any that an order of spins or orbitals brings, so the crystal may be unstable against one.", "The values with spin–orbit coupling rest on a further run, with no atom moved. All the others leave it out. In our tests on six compounds, our DFT code and VASP differed by 0.01 eV per atom on average in the coupling's effect on the formation energy.", "The hull is built from a list of measured and predicted phases of these elements, in the same method. Most of those were relaxed by a learned potential and then loosely by DFT, which in a few left the potential's cell as it was.", "In our tests the cohesive energies of 22 transition metals missed by 0.4 eV per atom on average, and a compound carries its elements' errors in proportion.", "The states at the Fermi level are averaged over about 0.1 eV.", "A label such as Pt1 counts that element's sites, in the structure's order.", "The formation energy is relative to bcc Ba, hcp Mg, fcc Pt and tetragonal In.", "Our list of phases has no other structure of this formula, so none was compared."], "structure": {"cell": {"a": 4.758, "c": 10.724}, "sites": [["Ba", "2g", 0, 0.5, 0.262], ["Mg", "1a", 0, 0, 0], ["Pt", "1c", 0.5, 0.5, 0.5], ["Pt", "1d", 0, 0, 0.5], ["Pt", "2g", 0, 0.5, 0.8735], ["In", "1b", 0.5, 0.5, 0], ["In", "2g", 0, 0.5, 0.6203]], "relaxed_in": "r²SCAN", "before_relaxation": {"source": "a calculated one from the Alexandria database", "space_group": "P-4m2", "cell": {"a": 4.772, "c": 10.888}, "sites": [["Ba", "2g", 0, 0.5, 0.261], ["Mg", "1a", 0, 0, 0], ["Pt", "1c", 0.5, 0.5, 0.5], ["Pt", "1d", 0, 0, 0.5], ["Pt", "2g", 0, 0.5, 0.8732], ["In", "1b", 0.5, 0.5, 0], ["In", "2g", 0, 0.5, 0.6222]]}}, "values": {"formation_energy_eV_per_atom": -0.79, "energy_above_hull_meV_per_atom": 48, "cohesive_energy_eV_per_atom": 4.36, "band_gap_eV": 0.0, "states_at_fermi_level_per_eV_per_atom": 0.47, "unenhanced_sommerfeld_coefficient_mJ_per_K2_per_mol_of_atoms": 1.12, "density_g_per_cm3": 9.74, "volume_Å3_per_atom": 24.28, "magnetic_order": "none", "formation_energy_with_spin_orbit_eV_per_atom": -0.752, "band_gap_with_spin_orbit_eV": 0.0, "states_at_fermi_level_with_spin_orbit_per_eV_per_atom": 0.5, "dimensions_of_bonding": 3, "is_polar": false, "nearest_neighbours_Å": {"Pt–In": 2.71, "Mg–Pt": 2.74, "Ba–Pt": 3.49}, "neighbours": {"Ba": "8 Pt (4 at 3.49 and 4 at 3.66 Å), 6 In (4 at 3.59 and 2 at 3.68 Å) and 2 Mg at 3.68 Å", "Mg": "4 Pt at 2.74 Å, 4 In at 3.36 Å and 4 Ba at 3.68 Å", "Pt1 and Pt2": "4 In at 2.71 Å, 4 Pt at 3.36 Å and 4 Ba at 3.49 Å", "Pt3": "3 In (1 at 2.72 and 2 at 2.74 Å), 2 Mg at 2.74 Å and 4 Ba at 3.66 Å", "In1": "4 Pt at 2.74 Å, 4 Mg at 3.36 Å and 4 Ba at 3.68 Å", "In2": "5 Pt (4 at 2.71 and 1 at 2.72 Å) and 4 Ba at 3.59 Å"}, "lowest_mixture_of_other_formulas": [{"formula": "Ba3Pt4In4", "space_group": "Immm", "share_of_atoms": 0.535, "formation_energy_eV_per_atom": -0.833, "structure_is_from": "OQMD"}, {"formula": "Ba4Pt9In13", "space_group": "P-6m2", "share_of_atoms": 0.211, "formation_energy_eV_per_atom": -0.765, "structure_is_by_analogy": true}, {"formula": "MgPt", "space_group": "P4/mmm", "share_of_atoms": 0.2, "formation_energy_eV_per_atom": -0.912, "structure_is_by_analogy": true}, {"formula": "Ba2Pt3", "space_group": "Cmce", "share_of_atoms": 0.054, "formation_energy_eV_per_atom": -0.903, "structure_is_from": "OQMD"}], "energy_above_that_mixture_meV_per_atom": 48}, "notes_on_the_results": {"notes": ["No lower state came from starting with parallel or opposed spins."]}, "run_times": {"relaxation_and_ground_state": ["The learned potential PET-MAD, first guess at the structure, which DFT may not use (10 atoms): 12 s on 4 vCPUs (AMD EPYC).", "Our DFT code, r²SCAN single point, 10 runs: from 10 s (10 atoms, 128 k-points, light settings) to 38 s (20 atoms, 64 k-points, spin-polarised, light settings) on 4 vCPUs (AMD EPYC), summing to 3.7 min.", "Our DFT code, r²SCAN single point (20 atoms, 64 k-points, spin-polarised, light settings): 20 s on 16 vCPUs (AMD EPYC).", "Our DFT code, r²SCAN relaxation (10 atoms, 192 k-points, 6 steps): 15 s on 16 vCPUs (AMD EPYC).", "Our DFT code, r²SCAN single point with band energies (10 atoms, 192 k-points, bands at 93 k-points): 18 s on 16 vCPUs (AMD EPYC).", "Our DFT code, r²SCAN single point with density of states (10 atoms, 72 k-points, 576-point k-mesh for the density of states): 25 s on 4 vCPUs (AMD EPYC).", "Our DFT code, r²SCAN+SOC single point with density of states (10 atoms, 72 k-points, 576-point k-mesh for the density of states): 32 s on 16 vCPUs (AMD EPYC).", "Together these used 40 vCPU-minutes."]}}